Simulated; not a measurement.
{"material": "amorphous Ga₂Ti₂O₇ on monolayer WS₂", "family": "amorphous insulators on monolayer channels", "design": {"channel": "WS2", "host": "Ga", "guest": "Ti", "share": 0.5, "nitrogen": 0}, "what": "one cell of amorphous Ga₂Ti₂O₇", "formula": "Ga20Ti20O70", "method": "Quenched from the melt with the learned potential PET-MAD, which also gave the vibrations, and relaxed with its cell in r²SCAN (our DFT code). The gap with vibrations is from one snapshot, so its difference from the gap at rest is noisy. A gap is at Γ. It passes over one filled level for every 20 anions, and up to as many empty ones that are spread over fewer than ten atoms. The optical permittivity is from r²SCAN in VASP.", "check_against_measurements": {"summary": "This method failed its check, against 20 barriers for holes by photoemission on MoS₂ and WS₂ of one or more layers. A change of insulator was 1.31 eV off (root mean square), where 0.5 was allowed and predicting no change gives 1.28. The values were 1.0 eV off, and the worst, one each of TiO₂ and ZnO, 2.5 eV. Three changes of channel on silica were 0.95 eV off, against 0.57. Six conduction edges by internal photoemission were from 0.4 eV too low to 1.4 eV too high. These figures are from before hydrogen was tethered to the anions in the melt. The channel's gap, which the barrier for electrons subtracts, is unchecked, as are the density, the permittivity and the bonds.", "properties": {}}, "caveats": ["By our own rule, a cell is partly crystallised if its cations' strongest Bragg peak is over half a perfect crystal's. Glassy ones have 0.15 to 0.4 of it, and some lie between.", "The hybrid's gaps of these glasses can miss those of real films by about 2 eV either way. Silica's is 9.9 eV against a measured 8.9 (Afanas'ev and Stesmans, 2000)."], "quench_ps": 15.3, "partly_crystallised": false, "density_g_cm3": 3.947, "optical_permittivity_zz": 3.902, "gap_ev": {"r2scan": 3.664, "hse06": 4.85, "dielectric_dependent_pbe0": 5.683, "dielectric_dependent_pbe0_with_vibrations": 5.374}, "cations": {"Ga": {"anions_around": 4.4, "median_bond_angstrom": 1.883}, "Ti": {"anions_around": 5.2, "median_bond_angstrom": 1.922}}, "largest_force_left_ev_angstrom": 0.049, "structure_from_learned_potential": {"lattice_angstrom": [[11.362, 0.0, 0.0], [0.0, 11.362, 0.0], [0.0, 0.0, 11.362]], "sites_fractional": [["O", 0.6004, 0.896, 0.163], ["O", 0.446, 0.9447, 0.9716], ["O", 0.8175, 0.5566, 0.0787], ["O", 0.7229, 0.0666, 0.5839], ["O", 0.0538, 0.1401, 0.7501], ["Ga", 0.2152, 0.1715, 0.7419], ["O", 0.8024, 0.8688, 0.9496], ["O", 0.0228, 0.7639, 0.0323], ["O", 0.5701, 0.0513, 0.3929], ["Ti", 0.2052, 0.7577, 0.0169], ["O", 0.2711, 0.6635, 0.6307], ["Ga", 0.4628, 0.9723, 0.1288], ["O", 0.6332, 0.3233, 0.6797], ["O", 0.623, 0.5278, 0.4966], ["Ga", 0.0233, 0.132, 0.1703], ["O", 0.95, 0.6224, 0.2492], ["Ga", 0.865, 0.3851, 0.815], ["Ti", 0.7052, 0.8276, 0.2594], ["Ga", 0.9688, 0.6234, 0.0868], ["Ti", 0.3968, 0.032, 0.6002], ["Ga", 0.5871, 0.3787, 0.4318], ["O", 0.7233, 0.2913, 0.4509], ["O", 0.2128, 0.4872, 0.728], ["Ga", 0.6482, 0.4905, 0.6908], ["O", 0.0392, 0.8387, 0.3669], ["O", 0.1973, 0.7802, 0.1869], ["O", 0.2694, 0.8647, 0.4489], ["O", 0.5074, 0.4602, 0.3147], ["O", 0.6888, 0.6477, 0.275], ["O", 0.5051, 0.9167, 0.5838], ["O", 0.7408, 0.3788, 0.2373], ["Ga", 0.9498, 0.126, 0.8796], ["O", 0.3023, 0.5178, 0.1792], ["O", 0.7113, 0.8293, 0.6058], ["O", 0.8727, 0.291, 0.6696], ["O", 0.1771, 0.2241, 0.5826], ["Ti", 0.3582, 0.5734, 0.7548], ["Ti", 0.5055, 0.7806, 0.9299], ["Ti", 0.8992, 0.4199, 0.5347], ["O", 0.383, 0.702, 0.0241], ["Ti", 0.7753, 0.9006, 0.8036], ["O", 0.3907, 0.6418, 0.3604], ["O", 0.8067, 0.5138, 0.6349], ["O", 0.377, 0.3387, 0.0516], ["O", 0.0979, 0.0184, 0.2641], ["Ti", 0.8104, 0.6946, 0.6367], ["O", 0.4749, 0.4832, 0.6968], ["Ga", 0.3146, 0.0004, 0.8892], ["Ti", 0.5624, 0.7813, 0.6741], ["O", 0.44, 0.72, 0.7906], ["O", 0.9237, 0.2806, 0.9319], ["O", 0.8317, 0.0481, 0.8049], ["O", 0.8989, 0.6911, 0.4987], ["Ti", 0.0113, 0.6848, 0.3895], ["Ga", 0.0162, 0.1768, 0.586], ["O", 0.1514, 0.2217, 0.1143], ["Ti", 0.9397, 0.9814, 0.3703], ["Ti", 0.3488, 0.4744, 0.3218], ["Ga", 0.4722, 0.3029, 0.6672], ["O", 0.8935, 0.1189, 0.2852], ["O", 0.7831, 0.9243, 0.3877], ["O", 0.2644, 0.1493, 0.9084], ["Ti", 0.7946, 0.5282, 0.2459], ["Ti", 0.1169, 0.5102, 0.8643], ["O", 0.3569, 0.4952, 0.8998], ["Ti", 0.1993, 0.8909, 0.2941], ["O", 0.4851, 0.1356, 0.6633], ["O", 0.9704, 0.5073, 0.8157], ["O", 0.9793, 0.0382, 0.5071], ["Ti", 0.4065, 0.5236, 0.0531], ["Ga", 0.3084, 0.2397, 0.1576], ["O", 0.8512, 0.8585, 0.1941], ["O", 0.6266, 0.6966, 0.965], ["Ga", 0.4252, 0.0691, 0.3345], ["O", 0.975, 0.0486, 0.0301], ["O", 0.2134, 0.8957, 0.9536], ["O", 0.306, 0.3037, 0.3065], ["Ga", 0.7326, 0.2214, 0.6028], ["Ga", 0.0457, 0.3403, 0.0439], ["Ti", 0.5536, 0.6439, 0.4044], ["Ga", 0.3087, 0.3159, 0.9098], ["Ga", 0.1803, 0.531, 0.5709], ["Ga", 0.6864, 0.5468, 0.9809], ["O", 0.1604, 0.6444, 0.4376], ["O", 0.0308, 0.4825, 0.5688], ["O", 0.2705, 0.4417, 0.4713], ["O", 0.0641, 0.504, 0.04], ["Ga", 0.9207, 0.8919, 0.0532], ["O", 0.3337, 0.1065, 0.4605], ["O", 0.3366, 0.2894, 0.7523], ["Ti", 0.8602, 0.2886, 0.3162], ["O", 0.4569, 0.3093, 0.5048], ["O", 0.3564, 0.9401, 0.2519], ["O", 0.9583, 0.3002, 0.183], ["O", 0.8795, 0.4598, 0.3764], ["Ga", 0.2921, 0.2731, 0.4709], ["O", 0.5575, 0.502, 0.0673], ["O", 0.1836, 0.656, 0.8946], ["O", 0.8799, 0.7771, 0.7462], ["O", 0.6577, 0.6529, 0.7114], ["Ti", 0.6545, 0.9595, 0.4907], ["O", 0.2896, 0.012, 0.7238], ["O", 0.7202, 0.4568, 0.8513], ["Ti", 0.3168, 0.7217, 0.4864], ["O", 0.477, 0.7001, 0.5485], ["O", 0.4327, 0.1306, 0.1798], ["O", 0.1496, 0.3525, 0.9089], ["O", 0.6012, 0.8018, 0.3926], ["O", 0.6036, 0.873, 0.809], ["O", 0.9531, 0.2717, 0.4621]]}, "structure_after_r2scan": {"lattice_angstrom": [[11.12, -0.012, 0.083], [-0.012, 11.415, 0.012], [0.083, 0.012, 11.509]], "sites_fractional": [["O", 0.6174, 0.9269, 0.1543], ["O", 0.4436, 0.9417, 0.9684], ["O", 0.8054, 0.5489, 0.1021], ["O", 0.7239, 0.0698, 0.5927], ["O", 0.0522, 0.1441, 0.7452], ["Ga", 0.2186, 0.1705, 0.744], ["O", 0.7998, 0.8581, 0.9652], ["O", 0.0192, 0.7526, 0.037], ["O", 0.5809, 0.0689, 0.3957], ["Ti", 0.2003, 0.7503, 0.013], ["O", 0.2747, 0.6537, 0.6241], ["Ga", 0.4682, 0.9801, 0.1199], ["O", 0.6257, 0.3194, 0.7064], ["O", 0.6522, 0.5383, 0.4064], ["Ga", 0.0367, 0.1114, 0.1601], ["O", 0.9388, 0.6302, 0.259], ["Ga", 0.8607, 0.3782, 0.828], ["Ti", 0.7142, 0.8549, 0.2547], ["Ga", 0.9582, 0.6159, 0.1001], ["Ti", 0.3878, 0.0305, 0.5956], ["Ga", 0.5988, 0.373, 0.4026], ["O", 0.7301, 0.3031, 0.4746], ["O", 0.2079, 0.4838, 0.731], ["Ga", 0.6446, 0.4873, 0.722], ["O", 0.0494, 0.8358, 0.3686], ["O", 0.2037, 0.77, 0.1819], ["O", 0.281, 0.8496, 0.443], ["O", 0.4819, 0.4125, 0.2958], ["O", 0.6947, 0.6892, 0.2578], ["O", 0.5039, 0.92, 0.5836], ["O", 0.7286, 0.3756, 0.2643], ["Ga", 0.9521, 0.1252, 0.8779], ["O", 0.2875, 0.5167, 0.1788], ["O", 0.7039, 0.8152, 0.5831], ["O", 0.8645, 0.298, 0.6835], ["O", 0.1926, 0.2155, 0.5833], ["Ti", 0.3504, 0.5736, 0.7594], ["Ti", 0.4983, 0.7776, 0.9234], ["Ti", 0.891, 0.4158, 0.5443], ["O", 0.3773, 0.6981, 0.0183], ["Ti", 0.7733, 0.8951, 0.8213], ["O", 0.4057, 0.6355, 0.3472], ["O", 0.7826, 0.5141, 0.6259], ["O", 0.3704, 0.3378, 0.0548], ["O", 0.1164, 0.0054, 0.2513], ["Ti", 0.8043, 0.694, 0.6355], ["O", 0.4737, 0.4885, 0.6946], ["Ga", 0.3084, 0.9969, 0.8884], ["Ti", 0.5594, 0.7805, 0.6675], ["O", 0.4318, 0.7231, 0.7837], ["O", 0.9193, 0.2743, 0.9413], ["O", 0.8301, 0.042, 0.816], ["O", 0.9028, 0.6892, 0.5038], ["Ti", 0.0138, 0.6833, 0.3916], ["Ga", 0.0299, 0.1704, 0.5779], ["O", 0.1434, 0.224, 0.1144], ["Ti", 0.9519, 0.9803, 0.3612], ["Ti", 0.3381, 0.4668, 0.3195], ["Ga", 0.4685, 0.3083, 0.6621], ["O", 0.9194, 0.1291, 0.2784], ["O", 0.792, 0.9357, 0.3922], ["O", 0.2604, 0.1466, 0.9094], ["Ti", 0.7769, 0.5324, 0.2788], ["Ti", 0.1089, 0.5089, 0.8662], ["O", 0.36, 0.4901, 0.9005], ["Ti", 0.2119, 0.8779, 0.288], ["O", 0.474, 0.1387, 0.6509], ["O", 0.9596, 0.5063, 0.8187], ["O", 0.9961, 0.0368, 0.4957], ["Ti", 0.3954, 0.5208, 0.0565], ["Ga", 0.3042, 0.2417, 0.1646], ["O", 0.874, 0.8917, 0.203], ["O", 0.6203, 0.6933, 0.9598], ["Ga", 0.4355, 0.0594, 0.3305], ["O", 0.9871, 0.0417, 0.0202], ["O", 0.2072, 0.8898, 0.9538], ["O", 0.274, 0.3004, 0.3094], ["Ga", 0.7253, 0.225, 0.6179], ["Ga", 0.0405, 0.3431, 0.0499], ["Ti", 0.5626, 0.6773, 0.3834], ["Ga", 0.307, 0.3141, 0.9128], ["Ga", 0.1786, 0.5221, 0.5728], ["Ga", 0.682, 0.5489, 0.9996], ["O", 0.1656, 0.631, 0.4291], ["O", 0.0227, 0.4857, 0.58], ["O", 0.2765, 0.4373, 0.4769], ["O", 0.0586, 0.5067, 0.0391], ["Ga", 0.9287, 0.8891, 0.0532], ["O", 0.3358, 0.099, 0.4504], ["O", 0.3369, 0.2898, 0.7575], ["Ti", 0.8759, 0.297, 0.3197], ["O", 0.4688, 0.3116, 0.5013], ["O", 0.3729, 0.9295, 0.2476], ["O", 0.9554, 0.3389, 0.1942], ["O", 0.8855, 0.4629, 0.3855], ["Ga", 0.3034, 0.2675, 0.4665], ["O", 0.5484, 0.5092, 0.0839], ["O", 0.1872, 0.6525, 0.886], ["O", 0.8689, 0.7802, 0.746], ["O", 0.6518, 0.654, 0.7161], ["Ti", 0.6571, 0.9703, 0.4927], ["O", 0.2849, 0.0092, 0.7262], ["O", 0.7173, 0.4591, 0.8693], ["Ti", 0.321, 0.7058, 0.4782], ["O", 0.4887, 0.6988, 0.5337], ["O", 0.4279, 0.1309, 0.1808], ["O", 0.1451, 0.354, 0.9129], ["O", 0.5915, 0.8364, 0.3763], ["O", 0.6034, 0.8708, 0.8031], ["O", 0.961, 0.2735, 0.4713]]}, "run_times": ["r²SCAN and HSE06 on the channel in our DFT code, 2 runs (3 to 12 atoms): 22 to 28 s each on 16 vCPUs (AMD EPYC, Intel Xeon).", "melt, quench and vibrations of the glass with PET-MAD, 6 runs (110 atoms): 2,395 to 4,242 s each on 4 vCPUs (AMD EPYC).", "r²SCAN relaxation of the glass in our DFT code, 6 runs (110 atoms): 220 to 949 s each on 16 vCPUs (AMD EPYC, Intel Xeon).", "levels of the glass in our DFT code, once with HSE06 and twice with dielectric-dependent PBE0, 6 runs (110 atoms): 337 to 811 s each on 16 vCPUs (AMD EPYC, Intel Xeon).", "melt and quench of the film with PET-MAD, 16 runs (133 atoms): 2,153 to 2,574 s each on 4 vCPUs (AMD EPYC).", "relaxation of the sheet on the film with PET-MAD and D3, 16 runs (169 atoms): 456 to 1,053 s each on 4 vCPUs (AMD EPYC).", "r²SCAN+rVV10 relaxation of the stack in our DFT code, 16 runs (169 atoms): 63 to 134 s each on 16 vCPUs (AMD EPYC, Intel Xeon)."]}